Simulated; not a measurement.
{"formula": "TlAgSe", "space_group": "Pnma", "property": "electric field gradients and quadrupole couplings", "method": {"name": "r²SCAN", "program": "dft", "known_error": "In our tests on 74 crystals, 83 quadrupole couplings of various elements lay typically 10% from the measured ones, and within 25% four times in five, though small ones can be far off."}, "notes": ["The gradients are for atoms at rest. Vzz is the tensor's principal value of largest size.", "Spin–orbit coupling is left out, which can move the gradients at and beside Tl. In our tests it moved some heavy elements' by next to nothing, and Bi's in Bi₂Se₃ by over half.", "We haven't compared a gradient at Tl with measurement, so the known error doesn't cover it.", "The remaining notes are on the crystal's structure and ground state.", "r²SCAN puts Cu's and Ag's filled d levels too high, so such a compound's gap is typically 0.6 to 1.1 eV too narrow, and can close.", "With spin–orbit coupling a gap in r²SCAN is usually too narrow, so it needn't be nearer the real one than the gap without."], "structure": {"cell": {"a": 8.419, "b": 4.67, "c": 7.559}, "sites": [["Tl", "4c", 0.0035, 0.25, 0.181], ["Ag", "4c", 0.3268, 0.25, 0.9155], ["Se", "4c", 0.1812, 0.25, 0.6016]], "relaxed_in": "r²SCAN", "starting_structure": "a calculated one from the Materials Project"}, "values": {"sites": {"Tl": {"Vzz_1e21_V_per_m2": 3.65, "asymmetry": 0.35}, "Ag": {"Vzz_1e21_V_per_m2": 6.64, "asymmetry": 0.24, "Vzz_axis": "at 88° to its shortest bond (to Se)"}, "Se": {"Vzz_1e21_V_per_m2": -7.08, "asymmetry": 0.0}}}, "ground_state": {"method": "r²SCAN", "program": "dft", "energy_above_hull_meV_per_atom": 0, "magnetic_order": "none"}, "notes_on_the_results": {"notes": ["By Löwdin's projections, Ag's d orbitals hold 9.86 electrons, and dxy + dx²−y² − (dxz + dyz)/2 − dz² is −0.01, with z along the axis of Vzz. These counts move charge from anions to cations, so they compare only between sites with like neighbours, and to about 0.03 electron. A positive imbalance makes Vzz more positive, but uneven p orbitals, which aren't counted, often outweigh it."]}, "run_times": {"this_property": ["r²SCAN single point with electric field gradients (12 atoms, 144 k-points): 24 s on 4 vCPUs (AMD EPYC).", "r²SCAN single point (12 atoms, 144 k-points): 34 s on 4 vCPUs (AMD EPYC).", "Together these used 3.9 vCPU-minutes."]}}